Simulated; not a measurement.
{"reaction": "Sn(CH2tBu)Cl3 → SnCl3 + CH2tBu", "what": "Loss of CH2tBu from trichloro(neopentyl)tin as a radical, in the gas", "ligands": {"CH2tBu": "neopentyl"}, "about": "Each species is calculated as one uncharged molecule in vacuum, in its lowest form found, whatever its form in a real solid, liquid or vapour. Molecules are chosen to fill series, and some have never been made.", "series": ["Loss of CH2tBu from M(CH2tBu)Cl3 as a radical, in the gas", "Loss of X from SnCl3X as a radical, in the gas"], "method": {"program": "The DFT code, in Gaussian basis sets, with all electrons and scalar relativity (X2C).", "structures": "Shapes, conformers and spins were searched with the learned potential OrbMol-v2. The lowest few of each spin were then relaxed in PBE0-D3(BJ), which also gave the harmonic vibrations. That used x2c-TZVPPall on C and H, and the energies' basis on other atoms.", "energies": "Single points on those structures, each with a search for lower electronic states, in x2c-TZVPPall (quadruple zeta from K on) with added diffuse functions, and with no counterpoise correction. Open shells are unrestricted, and so is a singlet where that lowers it. Each species has the spin that is lowest in ωB97M-V, which is the main method. ωB97M(2) is a double hybrid.", "CCSD(T)": "On restricted Hartree–Fock orbitals, in x2c-TZVPPall, plus MP2's change on going to x2c-QZVPPall with added diffuse functions. Hf to Hg instead have cc-pwCVTZ-PP and cc-pwCVQZ-PP, with core potentials. The valence is correlated, with any shells just under it, and the rest is frozen. It isn't extrapolated to a complete basis.", "thermal_terms": "An ideal gas at 1 bar, of rigid rotors with PBE0-D3(BJ)'s unscaled harmonic vibrations. The entropy of modes under about 100 cm⁻¹ is damped by Grimme's formula. Only one conformer counts, so entropies and free energies of floppy molecules are rough. All the methods share these terms, and the spin–orbit shift.", "charges_and_bond_orders": "Intrinsic charges and spin populations come from the DFT code's own form of intrinsic atomic orbitals, and bond orders are Wiberg–Mayer indices in similar orbitals.", "spin_orbit_coupling": "Its shift is that of self-consistent two-component PBE0, in a triple-zeta basis with spin–orbit core potentials on heavy atoms. A light degenerate radical has its first-order lowering instead, and a free F, Cl or Br atom has its hydride's shift plus that lowering (an atom's from the DFT code's built-in PBE atom)."}, "check_against_measurements": "On 36 measured main-group bond enthalpies (nearly all to H, halogens or alkyls, and none of them to Ga or In), ωB97M-V is off by a mean of 10 kJ/mol (3.1%), and passes the marks that were set beforehand. Its changes between like molecules are 18% off, and 40 of the 40 clear ones have the right sign. The other methods' mean errors are PBE0-D3(BJ) 4.7% on 39, r²SCAN-D4 5.4% on 39, ωB97M(2) 3.3%, CCSD(T) 3.3% on 38. Cases that the two ωB97M functionals were probably fitted to don't count for those.", "check_of_the_search": "Of 139 random reactions that were searched again, with 2.5 times the effort and other random starts, 0 of 263 species and 2 of 32 saddles came out over 4 kJ/mol lower. The largest fall in a barrier was 41 kJ/mol (13%). The reaction enthalpies moved by a mean of 0.1 kJ/mol (0.04%). That leaves out 1 whose repeat hadn't ended.", "products_less_reactants": {"enthalpy_at_298_K_kJ_per_mol": {"ωB97M-V": 283.1, "PBE0-D3(BJ)": 270.0, "r²SCAN-D4": 250.3, "ωB97M(2)": 291.3, "CCSD(T)": 289.1}, "agreement": "The 5 values agree on its sign. They span 41 kJ/mol, or 14% of ωB97M-V's.", "its_parts_kJ_per_mol": {"ωB97M-V electronic energy": 295.9, "spin–orbit shift": 0.0, "PBE0-D3(BJ) zero-point energy": -14.6, "heating to 298 K": 1.9}, "PBE0-D3(BJ)_entropy_at_298_K_J_per_mol_K": 195, "ωB97M-V_Gibbs_energy_at_1_bar_kJ_per_mol": {"298 K": 225, "500 K": 183, "700 K": 141}, "D3(BJ)_dispersion's_part_of_PBE0's_value_kJ_per_mol": 19.8}, "the_broken_bond_in_PBE0-D3(BJ)": {"ligand": "CH2tBu", "distances_Å": {"Sn–C": 2.138}, "bond_order": 0.85, "relaxed_force_constant_N_per_m": 201, "ligand's_intrinsic_charge_e": -0.14, "ligand's_Bader_charge_e": -0.18, "electronic_energy_to_part_the_unrelaxed_fragments_kJ_per_mol": 308, "their_relaxation_afterwards_kJ_per_mol": {"the rest": -1, "the ligand": -25}}, "ceilings_on_the_rate": {"method": "A rough ceiling, as no path was searched: the equilibrium constant, times the rate at which the two products would rejoin if every collision of hard spheres 5 Å across did so, and at most kT/h. A barrier to rejoining, a change of spin or the need to line up makes the real rate lower, perhaps by powers of ten. It's the forward rate alone, in the high-pressure limit, so a small molecule at a reactor's pressure can be far slower, and a surface far faster. The rates aren't checked against measurements, and an error of 10 kJ/mol changes one 8-fold at 300 °C. The methods share their entropies, whose error can be tenfold too, and isn't in the spread.", "200 °C": {"log10_of_the_rate_per_s": {"ωB97M-V": -11.1, "PBE0-D3(BJ)": -9.7, "r²SCAN-D4": -7.5, "ωB97M(2)": -12.0, "CCSD(T)": -11.8}, "spread_across_methods_in_powers_of_ten": 4.5, "in_ωB97M-V": {"set_by": "the products' parting", "ΔH_kJ_per_mol": 282, "log10_of_the_prefactor_of_exp(−ΔH/RT)_per_s": 20.1}}, "300 °C": {"log10_of_the_rate_per_s": {"ωB97M-V": -5.6, "PBE0-D3(BJ)": -4.4, "r²SCAN-D4": -2.6, "ωB97M(2)": -6.4, "CCSD(T)": -6.2}, "spread_across_methods_in_powers_of_ten": 3.7, "in_ωB97M-V": {"set_by": "the products' parting", "ΔH_kJ_per_mol": 282, "log10_of_the_prefactor_of_exp(−ΔH/RT)_per_s": 20.0}}, "400 °C": {"log10_of_the_rate_per_s": {"ωB97M-V": -1.8, "PBE0-D3(BJ)": -0.7, "r²SCAN-D4": 0.8, "ωB97M(2)": -2.4, "CCSD(T)": -2.2}, "spread_across_methods_in_powers_of_ten": 3.2, "in_ωB97M-V": {"set_by": "the products' parting", "ΔH_kJ_per_mol": 281, "log10_of_the_prefactor_of_exp(−ΔH/RT)_per_s": 20.0}}}, "species": [{"species": "Sn(CH2tBu)Cl3", "name": "trichloro(neopentyl)tin", "formula": "C5H11Cl3Sn", "spin": "singlet", "starts_relaxed": {"by the learned potential": 24, "by DFT, until clearly higher": 3}, "in_PBE0-D3(BJ)": {"bonds_to_the_centre": [{"ligand": "CH2tBu", "count": 1, "distances_Å": {"Sn–C": 2.138}, "bond_order": 0.85, "relaxed_force_constant_N_per_m": 201, "ligand's_intrinsic_charge_e": -0.14}, {"ligand": "Cl", "count": 3, "distances_Å": {"Sn–Cl": 2.319}, "bond_order": 0.82, "relaxed_force_constant_N_per_m": 222, "ligand's_intrinsic_charge_e": -0.36}], "angles_degrees": {"C–Sn–Cl": [110, 111, 118], "Cl–Sn–Cl": [105, 106]}, "centre's_charge_e": {"intrinsic": 1.24, "Bader": 1.89}, "dipole_moment_D": 4.38, "highest_filled_level_eV": -8.56, "orbital_gap_eV": 6.65, "zero_point_energy_kJ_per_mol": 402.3, "entropy_at_298_K_J_per_mol_K": 492, "strongest_harmonic_infrared_bands_[cm⁻¹,km/mol]": [[377, 147], [1506, 29], [3036, 39], [3123, 58], [3128, 38]], "atoms_Å": "Sn 0.000 0.000 0.000; C 1.904 0.973 -2.943; C 1.551 -0.488 -2.685; C 0.172 -0.801 -3.257; C 2.593 -1.384 -3.357; C 1.594 -0.788 -1.186; H 1.186 1.651 -2.478; H 1.906 1.179 -4.015; H 2.897 1.211 -2.555; H -0.591 -0.122 -2.864; H -0.134 -1.824 -3.026; H 0.172 -0.686 -4.343; H 3.590 -1.203 -2.950; H 2.627 -1.187 -4.431; H 2.354 -2.441 -3.215; H 1.519 -1.862 -0.994; H 2.513 -0.427 -0.721; Cl -0.875 2.069 -0.573; Cl -1.816 -1.442 0.032; Cl 0.685 0.208 2.205"}}, {"species": "SnCl3", "name": "tin trichloride", "formula": "Cl3Sn", "spin": "doublet", "⟨S²⟩_in_ωB97M-V": 0.755, "starts_relaxed": {"by the learned potential": 16, "by DFT, until clearly higher": 3}, "in_PBE0-D3(BJ)": {"bonds_to_the_centre": [{"ligand": "Cl", "count": 3, "distances_Å": {"Sn–Cl": 2.331}, "bond_order": 0.89, "relaxed_force_constant_N_per_m": 207, "ligand's_intrinsic_charge_e": -0.33}], "angles_degrees": {"Cl–Sn–Cl": [108]}, "centre's_charge_e": {"intrinsic": 1.0, "Bader": 1.58}, "centre's_intrinsic_spin_population": 0.59, "dipole_moment_D": 1.97, "highest_filled_level_eV": -7.72, "orbital_gap_eV": 2.65, "zero_point_energy_kJ_per_mol": 8.3, "entropy_at_298_K_J_per_mol_K": 348, "strongest_harmonic_infrared_bands_[cm⁻¹,km/mol]": [[118, 6], [345, 10], [366, 146]], "atoms_Å": "Sn 0.000 0.000 0.000; Cl -1.473 1.237 1.317; Cl 0.089 1.012 -2.099; Cl 2.119 0.175 0.958"}}, {"species": "CH2tBu", "name": "neopentyl radical", "formula": "C5H11", "smiles": "[CH2]C(C)(C)C", "spin": "doublet", "⟨S²⟩_in_ωB97M-V": 0.753}], "run_times": ["search over shapes, conformers and spins, with the learned potential OrbMol-v2, 3 runs (4 to 20 atoms): 23 to 124 s each on 4 vCPUs (AMD EPYC).", "PBE0-D3(BJ) relaxations and vibrations, in the DFT code (20 atoms): 490 s on 8 vCPUs (AMD EPYC).", "single points in four functionals, with PBE0's charges and bond orders, in the DFT code (20 atoms): 222 s on 8 vCPUs (AMD EPYC).", "PBE0-D3(BJ) relaxations and vibrations, in the DFT code, 2 runs (4 to 16 atoms): 80 to 277 s each on 4 vCPUs (AMD EPYC).", "single points in four functionals, with PBE0's charges and bond orders, in the DFT code, 2 runs (4 to 16 atoms): 46 to 75 s each on 4 vCPUs (AMD EPYC).", "PBE0 single points without and with spin–orbit coupling, in the DFT code (20 atoms): 24 s on 8 vCPUs (AMD EPYC).", "CCSD(T) in a triple-zeta basis, and MP2 in a quadruple-zeta one, in the DFT code (20 atoms): 525 s on 32 vCPUs (AMD EPYC).", "PBE0 single points without and with spin–orbit coupling, in the DFT code, 2 runs (4 to 16 atoms): 36 to 43 s each on 4 vCPUs (AMD EPYC).", "CCSD(T) in a triple-zeta basis, and MP2 in a quadruple-zeta one, in the DFT code (4 atoms): 57 s on 8 vCPUs (AMD EPYC).", "CCSD(T) in a triple-zeta basis, and MP2 in a quadruple-zeta one, in the DFT code (16 atoms): 175 s on 16 vCPUs (AMD EPYC).", "PBE0-D3(BJ) single points of the two unrelaxed fragments, in the DFT code (4 atoms): 7 s on 8 vCPUs (AMD EPYC)."]}